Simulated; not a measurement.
{"title": "Si₂H₆(g) → SiH₃* + SiH₃*, at the two atoms of one dimer (bare Si and bare Si) on otherwise H-covered Si(001)-2×1, with one Ge atom in the nearest like top site that isn't bonded to the site", "sort": "dissociative adsorption", "process": "epitaxy on Si from the vapour, or its doping, pretreatment or contamination", "equation": "Si₂H₆(g) → SiH₃* + SiH₃*", "surface": "H-covered Si(001)-2×1, with one Ge atom in the nearest like top site that isn't bonded to the site: rows of dimers, eight to a cell. Each dangling bond bears H, except at the reacting site. The site is the two atoms of one dimer (Si and Si), which are bare. What it costs to uncover a site isn't counted. In the equation, * marks a group on the surface.", "molecules": ["disilane"], "series": [{"series": "dissociative adsorption, as a guest atom changes (reaction: Si₂H₆(g) → SiH₃* + SiH₃*; crystal: Si; face: (001)-2×1; cover of the other sites: H; at the two atoms of one dimer (bare Si and bare Si))", "what_changes": "a guest atom", "here": "with one Ge atom in the nearest like top site that isn't bonded to the site"}, {"series": "dissociative adsorption, as the reaction changes (crystal: Si; face: (001)-2×1; cover of the other sites: H; a guest atom: with one Ge atom in the nearest like top site that isn't bonded to the site; at the two atoms of one dimer (bare Si and bare Si))", "what_changes": "the reaction", "here": "Si₂H₆(g) → SiH₃* + SiH₃*"}], "method": {"slab": "The slab has 7 atomic layers, and was built at the bulk's r²SCAN+rVV10 lattice constants. Its lowest two layers are held, as is the underside's ending of H. The top's reconstruction and cover were chosen, and weren't tested against others. For this record DFT relaxed all but the 64 held atoms of the slab's 158 (GeSi₁₁₁H₄₆), in a periodic cell of 15.37 by 15.37 Å at 90° (2.36 nm²) that is 27.5 Å high.", "dft": "Plane-wave PAW DFT in our DFT code, with a cutoff of 510 eV (around which the plane waves fade out), the single k-point (0.25, 0.25), Gaussian smearing of 0.02 eV and a dipole correction. Each gas is one molecule in a box, at the same cutoff. Structures were converged on r²SCAN+rVV10's own forces, to 0.03 eV/Å unless a doubt says otherwise, by our optimiser, in which a learned potential only chooses the next point. Each energy is then a single point with a search for lower electronic states, magnetic ones included. The values in HSE06-D3(BJ), rev-vdW-DF2 and RPBE are such single points on r²SCAN+rVV10's structures, and not those methods' own minima or saddles. RPBE has no dispersion term, so can put a state that dispersion binds, as it does a large adsorbed molecule, far too high.", "search": "Paths were searched with the potential PET-MAD (PET-MAD-S 1.6, learned from r²SCAN without spin), with D3(BJ) added. From 2 choices of reacting atoms it relaxed 137 poses with the bonds half made, tried to climb from 22 of them to saddles, and drove the bonds from 10 other starts, and found 17 paths, repeats included. 5 of the lowest paths were then tried in DFT. The record gives one that runs downhill from the gas if there is one, and otherwise the lowest, preferring those without side reactions. Each saddle has a negative curvature in DFT, and was followed down on both sides. A lower path, or another reaction altogether, may exist. Any barrier between the gas and the path's start wasn't searched for in DFT.", "clusters": "A value “on a cluster” is the slab's in HSE06-D3(BJ), plus the named method's less HSE06-D3(BJ)'s on H18Si11, which is cut from each structure around the reacting atoms, with H on its 12 cut bonds. A gas is its own cluster. Those runs are our DFT code's, all-electron and scalar-relativistic, with the functionals in x2c-TZVPPall with added diffuse functions, and with no counterpoise correction. CCSD(T) is on restricted Hartree–Fock orbitals, with a frozen core and frozen natural orbitals, in x2c-TZVPPall, and MP2 adds the step to x2c-QZVPPall with diffuse functions, without extrapolating. Whatever the cluster leaves out, such as most of a molecule's binding by dispersion, stays the hybrid's. As a test of the cut, the change from r²SCAN+rVV10 to HSE06-D3(BJ) in the barrier differs by 0.05 eV between cluster and slab, or 12% of that value.", "zero_point_terms": "They are harmonic, from the vibrations of 14 atoms at and around the reacting bonds, with all the others held. Each is for r²SCAN+rVV10's own states, and needn't suit a method whose value is between others.", "warnings": "The optimiser's points go through the program's interface for dynamics, which can warn of a trajectory's energy whenever the search jumps to an unrelated structure. A real change of electronic state at a given structure shows against its single point, and is then listed as a doubt."}, "known_errors": ["This sort of step missed our check against measurements. Against 3 measured activation energies of hydrides' and HCl's sticking on Si(001) and Ge(001), with zero-point terms added and the lowest of our mechanisms for each, r²SCAN+rVV10 was off by 0.33 eV on average (98% of their mean size), and too low in each. On the same structures the error was 0.26 eV (77%) in HSE06-D3(BJ), 0.21 eV (62%) in rev-vdW-DF2, 0.19 eV (57%) in RPBE. An apparent activation energy of sticking is only a rough measure of the saddle's energy from the gas.", "In 94 random steps of this kind, a second search with two to four times the tries found a path more than 0.1 eV lower, or one with no barrier, in 6, where barriers averaged 1.0 eV. Six slower ones hadn't ended, and neither search can find a mechanism that wasn't among its routes.", "On our structures, mostly of non-metals, VASP's single points repeated 133 of r²SCAN+rVV10's barriers to 0.008 eV on average (1% of their mean size), and 159 reaction energies to 0.012 eV (1%). A finer k-mesh moved such values by under 0.01 eV on average (under 1%), and by 0.17 eV at most.", "Energies are electronic ones, extrapolated to no smearing, with no zero-point, thermal or entropy terms and no spin–orbit coupling. They hold for this slab and coverage, and the slab's size wasn't varied for this case."], "reacting_bonds": {"site_and_mechanism": "SiH₃ goes to a surface Si atom and SiH₃ to the other", "bonds_to_form": ["Si159–Si12", "Si160–Si11"], "bonds_to_break": ["Si159–Si160"]}, "outcome": "One saddle was found on the path.", "values": [{"quantity": "barrier", "definition": "The energy of the saddle less that of the path's start.", "eV": {"r²SCAN+rVV10": 0.4, "CCSD(T) on a cluster": 0.45, "HSE06-D3(BJ)": 0.31, "rev-vdW-DF2": 0.4, "RPBE": 0.66, "ωB97M-V on a cluster": 0.39}, "agreement": "The slab's 3 methods with dispersion span 0.09 eV, or 23% of r²SCAN+rVV10's value.", "zero_point_term_to_add_eV": {"r²SCAN+rVV10": 0.02}}, {"quantity": "saddle's energy from the gas", "definition": "The energy of the saddle less that of the reactants apart. It's negative where the saddle lies below the gas's level.", "eV": {"r²SCAN+rVV10": -0.02, "CCSD(T) on a cluster": 0.03, "HSE06-D3(BJ)": -0.28, "rev-vdW-DF2": -0.02, "RPBE": 0.83, "ωB97M-V on a cluster": -0.14}, "agreement": "The slab's 3 methods with dispersion agree on the sign, and span 0.26 eV.", "zero_point_term_to_add_eV": {"r²SCAN+rVV10": 0.03}}, {"quantity": "reverse barrier", "definition": "The energy of the saddle less that of the path's end.", "eV": {"r²SCAN+rVV10": 2.67, "CCSD(T) on a cluster": 2.79, "HSE06-D3(BJ)": 2.61, "rev-vdW-DF2": 2.48, "RPBE": 2.72, "ωB97M-V on a cluster": 2.65}, "agreement": "The slab's 3 methods with dispersion span 0.19 eV, or 7% of r²SCAN+rVV10's value.", "zero_point_term_to_add_eV": {"r²SCAN+rVV10": -0.01}}, {"quantity": "largest rise", "definition": "Each method's own largest rise from one state to a later one, between the reactants and the products, among the states that it calculated. In r²SCAN+rVV10 it's from the path's start to the saddle.", "eV": {"r²SCAN+rVV10": 0.4, "CCSD(T) on a cluster": 0.45, "HSE06-D3(BJ)": 0.31, "rev-vdW-DF2": 0.4, "RPBE": 0.83, "ωB97M-V on a cluster": 0.39}, "agreement": "The slab's 3 methods with dispersion span 0.09 eV, or 23% of r²SCAN+rVV10's value.", "zero_point_term_to_add_eV": {"r²SCAN+rVV10": 0.02}}, {"quantity": "adsorption energy", "definition": "The energy of the path's start less that of the reactants apart. It's negative where the gas binds, before it reacts. Only places near the reacting sites were searched.", "eV": {"r²SCAN+rVV10": -0.42, "CCSD(T) on a cluster": -0.42, "HSE06-D3(BJ)": -0.59, "rev-vdW-DF2": -0.42, "RPBE": 0.17, "ωB97M-V on a cluster": -0.52}, "agreement": "The slab's 3 methods with dispersion agree on the sign, and span 0.17 eV, or 40% of r²SCAN+rVV10's value. RPBE, without dispersion, has the opposite sign to r²SCAN+rVV10.", "zero_point_term_to_add_eV": {"r²SCAN+rVV10": 0.02}}, {"quantity": "reaction energy", "definition": "The energy of the path's end less that of the reactants apart. It's negative where the step releases energy. The product is the minimum in which this path ends, and may not be the lowest.", "eV": {"r²SCAN+rVV10": -2.69, "CCSD(T) on a cluster": -2.76, "HSE06-D3(BJ)": -2.88, "rev-vdW-DF2": -2.5, "RPBE": -1.89, "ωB97M-V on a cluster": -2.79}, "agreement": "The slab's 3 methods with dispersion agree on the sign, and span 0.38 eV, or 14% of r²SCAN+rVV10's value. RPBE, without dispersion, has the same sign as r²SCAN+rVV10.", "zero_point_term_to_add_eV": {"r²SCAN+rVV10": 0.05}}], "rate_constants": {"about": "log₁₀ of rates in s⁻¹ over one saddle at one site, by harmonic transition-state theory. Each takes its method's energies, and r²SCAN+rVV10's quantum vibrations of the atoms that the zero-point terms cover, with those under 50 cm⁻¹ raised to that. The spread is that of the methods with dispersion. It isn't the whole error, since tunnelling, other paths, anharmonic motion and the other atoms' entropy are left out. None is given where a barrier is too low for the theory, or from a molecule that the method binds by under 3kT. They haven't been checked against measurements, and aren't rates of growth or etching.", "tables": [{"of": "From the gas over the saddle. It's for a free site and an ideal gas at 1 Torr, and holds while adsorbed molecules mostly desorb again. None is given where they would mostly fill the site.", "rates": [{"celsius": 400, "log10_per_second": {"r²SCAN+rVV10": 1.1, "CCSD(T) on a cluster": 0.7, "HSE06-D3(BJ)": 3.0, "rev-vdW-DF2": 1.1, "RPBE": -5.3, "ωB97M-V on a cluster": 2.0}, "spread_in_decades": 2.3}, {"celsius": 600, "log10_per_second": {"r²SCAN+rVV10": 1.3, "CCSD(T) on a cluster": 1.0, "HSE06-D3(BJ)": 2.8, "rev-vdW-DF2": 1.3, "RPBE": -3.7, "ωB97M-V on a cluster": 1.9}, "spread_in_decades": 1.8}, {"celsius": 800, "log10_per_second": {"r²SCAN+rVV10": 1.4, "CCSD(T) on a cluster": 1.2, "HSE06-D3(BJ)": 2.6, "rev-vdW-DF2": 1.4, "RPBE": -2.6, "ωB97M-V on a cluster": 2.0}, "spread_in_decades": 1.4}, {"celsius": 1000, "log10_per_second": {"r²SCAN+rVV10": 1.6, "CCSD(T) on a cluster": 1.3, "HSE06-D3(BJ)": 2.6, "rev-vdW-DF2": 1.6, "RPBE": -1.8, "ωB97M-V on a cluster": 2.0}, "spread_in_decades": 1.3}]}, {"of": "From the path's start over the saddle. The molecule can desorb instead, so this doesn't rank gases by how readily they react.", "rates": [{"celsius": 400, "log10_per_second": {"r²SCAN+rVV10": 8.8, "CCSD(T) on a cluster": 8.5, "HSE06-D3(BJ)": 9.5, "rev-vdW-DF2": 8.8, "RPBE": null, "ωB97M-V on a cluster": 8.9}, "spread_in_decades": 1.0}, {"celsius": 600, "log10_per_second": {"r²SCAN+rVV10": 9.5, "CCSD(T) on a cluster": 9.2, "HSE06-D3(BJ)": 10.0, "rev-vdW-DF2": 9.5, "RPBE": null, "ωB97M-V on a cluster": 9.6}, "spread_in_decades": 0.8}, {"celsius": 800, "log10_per_second": {"r²SCAN+rVV10": 10.0, "CCSD(T) on a cluster": 9.7, "HSE06-D3(BJ)": 10.4, "rev-vdW-DF2": 10.0, "RPBE": null, "ωB97M-V on a cluster": 10.0}, "spread_in_decades": 0.7}, {"celsius": 1000, "log10_per_second": {"r²SCAN+rVV10": 10.3, "CCSD(T) on a cluster": 10.1, "HSE06-D3(BJ)": 10.6, "rev-vdW-DF2": 10.3, "RPBE": null, "ωB97M-V on a cluster": 10.3}, "spread_in_decades": 0.5}]}, {"of": "Backwards from the path's end over the saddle.", "rates": [{"celsius": 400, "log10_per_second": {"r²SCAN+rVV10": -8.0, "CCSD(T) on a cluster": -8.9, "HSE06-D3(BJ)": -7.5, "rev-vdW-DF2": -6.6, "RPBE": -8.4, "ωB97M-V on a cluster": -7.9}, "spread_in_decades": 2.3}, {"celsius": 600, "log10_per_second": {"r²SCAN+rVV10": -3.4, "CCSD(T) on a cluster": -4.1, "HSE06-D3(BJ)": -3.0, "rev-vdW-DF2": -2.3, "RPBE": -3.7, "ωB97M-V on a cluster": -3.3}, "spread_in_decades": 1.8}, {"celsius": 800, "log10_per_second": {"r²SCAN+rVV10": -0.5, "CCSD(T) on a cluster": -1.1, "HSE06-D3(BJ)": -0.2, "rev-vdW-DF2": 0.3, "RPBE": -0.8, "ωB97M-V on a cluster": -0.5}, "spread_in_decades": 1.4}, {"celsius": 1000, "log10_per_second": {"r²SCAN+rVV10": 1.4, "CCSD(T) on a cluster": 0.9, "HSE06-D3(BJ)": 1.7, "rev-vdW-DF2": 2.2, "RPBE": 1.2, "ωB97M-V on a cluster": 1.5}, "spread_in_decades": 1.3}]}]}, "notes": ["HSE06-D3(BJ)'s values, and those on a cluster that build on them, are less sure, since the program warned of the surface before the step (dispersion reference change)."], "states": {"about": "All of these are r²SCAN+rVV10's, unless a key names another method. An atom's number is its place in the cell, and a bonded neighbour is any atom within about 1.3 times the sum of the covalent radii, which at a saddle can be a mere contact. Energies count from the surface before the step, with any arriving gas far away. An imaginary wavenumber is from DFT's curvature along a direction that the optimiser's model gave, so its size is a lower limit. Stiff vibrations are the harmonic ones above 1300 cm⁻¹, of the atoms around the reacting bonds alone. Bader's charges are left out where their basins were doubtful, and on a slab with covalent bonds between like atoms, where their signs can mislead. Löwdin's are on another scale, and are too positive by the electrons that their orbitals miss, as their mean shows. A slab's gap and edges are those of the whole thin slab at its k-points, surface states and underside included, so they aren't the material's own. Those points omit Γ, so they can overstate even the slab's gap, and serve only to compare states. Where a molecule has no bound empty level, its LUMO is a state of its box. The dipole is the whole cell's, and is positive where its positive end is on top.", "in_order": [{"state": "the surface before the step", "is": "a minimum", "bonded_neighbours_Å": {"Si11": "Si12 2.30, Si23 2.37, Si27 2.38", "Si12": "Si11 2.30, Si28 2.33, Si24 2.33"}, "loewdin_charges_e": {"Si11": -0.14, "Si12": 0.22, "mean of all atoms": 0.04}, "gap_eV": {"r²SCAN+rVV10": 1.19, "HSE06-D3(BJ)": 1.58}, "band_edges_from_the_vacuum_eV": {"r²SCAN+rVV10": {"highest_filled": -5.16, "lowest_empty": -3.97}, "HSE06-D3(BJ)": {"highest_filled": -5.35, "lowest_empty": -3.77}}, "dipole_e_Å": 0.14}, {"state": "the arriving gas", "is": "a molecule of Si₂H₆", "lengths_Å": {"Si159–Si160": 2.34}, "stiff_vibrations_per_cm": [2209, 2214, 2215, 2216, 2224, 2225], "bonded_neighbours_Å": {"Si159": "H164 1.48, H165 1.48, H166 1.48, Si160 2.34", "Si160": "H163 1.48, H162 1.48, H161 1.48, Si159 2.34"}, "loewdin_charges_e": {"Si159": 0.4, "Si160": 0.4, "mean of all atoms": 0.05}, "homo_lumo_gap_eV": {"r²SCAN+rVV10": 7.19, "HSE06-D3(BJ)": 7.45}}, {"state": "the path's start", "is": "a minimum", "energy_eV": -0.42, "lengths_Å": {"Si159–Si12": 4.05, "Si160–Si11": 3.16, "Si159–Si160": 2.34}, "stiff_vibrations_per_cm": [1874, 2203, 2214, 2235, 2238, 2256], "bonded_neighbours_Å": {"Si11": "H162 1.84, Si23 2.34, Si27 2.34, Si12 2.37", "Si12": "Si11 2.37, Si24 2.40, Si28 2.40", "Si159": "H166 1.48, H165 1.48, H164 1.49, Si160 2.34", "Si160": "H161 1.48, H163 1.48, H162 1.54, Si159 2.34"}, "loewdin_charges_e": {"Si11": 0.24, "Si12": -0.22, "Si159": 0.41, "Si160": 0.47, "mean of all atoms": 0.04}, "gap_eV": {"r²SCAN+rVV10": 1.45, "HSE06-D3(BJ)": 1.87}, "dipole_e_Å": 0.5, "other_bonds_since_the_reactants": "Si11–H162 formed"}, {"state": "the saddle", "is": "a saddle", "energy_eV": -0.02, "lengths_Å": {"Si159–Si12": 3.29, "Si160–Si11": 2.83, "Si159–Si160": 2.45}, "angles_deg": {"Si160–Si159–Si12": 111, "Si159–Si160–Si11": 63}, "imaginary_wavenumber_per_cm": 124, "stiff_vibrations_per_cm": [2092, 2202, 2228, 2238, 2246, 2278], "bonded_neighbours_Å": {"Si11": "Si23 2.36, Si27 2.36, Si12 2.40, Si159 2.78, Si160 2.83", "Si12": "Si28 2.39, Si24 2.39, Si11 2.40", "Si159": "H165 1.47, H166 1.47, H164 1.51, Si160 2.45, Si11 2.78", "Si160": "H162 1.48, H161 1.48, H163 1.48, Si159 2.45, Si11 2.83"}, "loewdin_charges_e": {"Si11": 0.18, "Si12": -0.19, "Si159": 0.45, "Si160": 0.44, "mean of all atoms": 0.04}, "gap_eV": {"r²SCAN+rVV10": 1.29, "HSE06-D3(BJ)": 1.72}, "dipole_e_Å": 0.36}, {"state": "the path's end", "is": "a minimum", "energy_eV": -2.69, "lengths_Å": {"Si159–Si12": 2.34, "Si160–Si11": 2.34, "Si159–Si160": 4.09}, "stiff_vibrations_per_cm": [2195, 2196, 2205, 2206, 2211, 2213], "bonded_neighbours_Å": {"Si11": "Si160 2.34, Si23 2.35, Si27 2.36, Si12 2.41", "Si12": "Si159 2.34, Si28 2.36, Si24 2.36, Si11 2.41", "Si159": "H165 1.49, H164 1.49, H166 1.49, Si12 2.34", "Si160": "H161 1.49, H162 1.49, H163 1.49, Si11 2.34"}, "loewdin_charges_e": {"Si11": 0.01, "Si12": 0.01, "Si159": 0.4, "Si160": 0.4, "mean of all atoms": 0.04}, "gap_eV": {"r²SCAN+rVV10": 1.98, "HSE06-D3(BJ)": 2.44}, "dipole_e_Å": 0.2}]}, "structures": {"about": "Positions in Å of the reacting groups and the atoms that hold them, with the vacuum along +z. The slab is periodic in its plane, so two bonded atoms may be printed a cell apart. The minima and saddles are r²SCAN+rVV10's.", "the path's start": "Si11 8.70 7.69 14.66; Si12 10.98 7.68 15.29; Si23 7.80 5.74 13.71; Si24 11.41 5.85 13.81; Si27 7.80 9.65 13.75; Si28 11.41 9.53 13.82; Si159 9.05 9.10 18.56; Si160 7.22 8.23 17.40; H161 6.28 9.21 16.83; H162 7.74 7.41 16.20; H163 6.48 7.19 18.17; H164 8.49 9.83 19.73; H165 9.89 7.98 19.03; H166 9.83 10.03 17.71", "the saddle": "Si11 8.70 7.70 14.74; Si12 11.04 7.69 15.25; Si23 7.83 5.76 13.74; Si24 11.41 5.83 13.79; Si27 7.82 9.65 13.74; Si28 11.41 9.54 13.80; Si159 8.66 7.86 17.52; Si160 6.45 7.77 16.46; H161 5.99 9.08 16.97; H162 5.92 7.58 15.09; H163 5.99 6.63 17.29; H164 7.74 8.00 18.70; H165 9.40 6.60 17.69; H166 9.44 9.12 17.45", "the path's end": "Si11 8.40 7.70 14.99; Si12 10.82 7.69 14.99; Si23 7.80 5.79 13.76; Si24 11.42 5.77 13.77; Si27 7.80 9.61 13.76; Si28 11.42 9.61 13.76; Si159 11.64 7.76 17.18; Si160 7.56 7.63 17.17; H161 7.72 8.95 17.84; H162 6.11 7.28 17.14; H163 8.28 6.60 17.96; H164 10.97 8.84 17.93; H165 11.40 6.47 17.88; H166 13.11 8.03 17.16"}, "run_times": ["relaxations with the learned potential PET-MAD and D3(BJ) (158 atoms): 57 s on 8 vCPUs (AMD EPYC).", "search for the step's paths with the learned potential PET-MAD and D3(BJ) (166 atoms): 6,956 s on 16 vCPUs (AMD EPYC).", "r²SCAN+rVV10 relaxation in our DFT code, with the learned potential PET-MAD choosing the steps, 4 runs (158 to 166 atoms): 65 to 218 s each on 16 vCPUs (AMD EPYC).", "r²SCAN+rVV10 single point in our DFT code, with a search for lower electronic states, 7 runs (158 to 166 atoms): 93 to 166 s each on 16 vCPUs (AMD EPYC).", "r²SCAN+rVV10 relaxation of a molecule in our DFT code, with the learned potential PET-MAD choosing the steps (8 atoms): 16 s on 8 vCPUs (AMD EPYC).", "r²SCAN+rVV10 single point of a molecule in our DFT code, with a search for lower electronic states (8 atoms): 25 s on 8 vCPUs (AMD EPYC).", "r²SCAN+rVV10 search for saddles and their ends in our DFT code, with the learned potential PET-MAD choosing the steps (166 atoms): 1,426 s on 16 vCPUs (AMD EPYC).", "rev-vdW-DF2 single point of a molecule in our DFT code, with a search for lower electronic states (8 atoms): 11 s on 8 vCPUs (AMD EPYC).", "RPBE single point of a molecule in our DFT code, with a search for lower electronic states (8 atoms): 6 s on 8 vCPUs (AMD EPYC).", "HSE06-D3(BJ) single point of a molecule in our DFT code, with a search for lower electronic states (8 atoms): 13 s on 8 vCPUs (AMD EPYC).", "rev-vdW-DF2 single point in our DFT code, with a search for lower electronic states (158 atoms): 66 s on 16 vCPUs (AMD EPYC).", "RPBE single point in our DFT code, with a search for lower electronic states (158 atoms): 54 s on 16 vCPUs (AMD EPYC).", "HSE06-D3(BJ) single point in our DFT code, with a search for lower electronic states (158 atoms): 22 s on one H200.", "rev-vdW-DF2 single points on 3 structures in our DFT code, with a search for lower electronic states (166 atoms): 321 s on 16 vCPUs (AMD EPYC).", "RPBE single points on 3 structures in our DFT code, with a search for lower electronic states (166 atoms): 201 s on 16 vCPUs (AMD EPYC).", "HSE06-D3(BJ) single points on 3 structures in our DFT code, with a search for lower electronic states (166 atoms): 67 s on one H200.", "r²SCAN+rVV10 force constants by finite differences in our DFT code, 4 runs (158 to 166 atoms): 538 to 1,143 s each on 16 vCPUs (AMD EPYC).", "r²SCAN+rVV10 force constants by finite differences in our DFT code (8 atoms): 80 s on 8 vCPUs (AMD EPYC).", "single points of a molecule or a capped cluster in HSE06-D3(BJ), ωB97M-V, r²SCAN+rVV10, in a triple-zeta basis, in our DFT code, 5 runs (8 to 29 atoms): 5 to 32 s each on 8 vCPUs (AMD EPYC).", "CCSD(T) of a molecule or a capped cluster in a triple-zeta basis, with MP2 in a quadruple-zeta one, in our DFT code, 4 runs (21 to 29 atoms): 115 to 348 s each on 32 vCPUs (AMD EPYC, Intel Xeon).", "CCSD(T) of a molecule or a capped cluster in a triple-zeta basis, with MP2 in a quadruple-zeta one, in our DFT code (8 atoms): 6 s on 8 vCPUs (AMD EPYC)."]}